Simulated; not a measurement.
{"formula": "Ba2NpMoO6", "space_group": "I4/m", "property": "orbital make-up of the electronic states", "method": {"name": "r²SCAN+U (U = 1 eV on Np and 2.7 eV on Mo), with Löwdin's projections of the states", "program": "dft", "known_error": "We haven't tested it with a U on an f shell, and without a U another choice of orbitals often changes a share by 10 to 60% of itself, and typically moves a centre by 0.1 eV, or by 0.3 for an early metal's d and 0.7 for a metal's p."}, "notes": ["The DFT code projects the states on free atoms' orbitals, made orthogonal by Löwdin's method, and our own script averages over energy, so counts and shares are approximate.", "A shell's centre is the mean energy of the middle 80% of its filled states, over all its element's atoms, and its marks are the means around their 10% and 90% points. Its count includes its share of the bonds, so a formally empty shell has one too.", "What a shell has below the lowest energy that is counted, as in the 2s bands of N, O and F, is left out, so its count can be short.", "Energies are from the valence-band top, and states are counted down to −12 eV, or −17 for Ba 5p. A shell may have gaps between its marks, so its centre is a mean and needn't be a level. Weight in a distant band can pull a mark far out, and the centre too.", "The U lowers the filled states of the shell that it acts on and raises the empty ones, so these figures depend on its size.", "In reality the 5f states of Np are much changed by spin–orbit coupling and by correlation, which are left out, so their figures are only a rough guide.", "The shares of the highest filled and the lowest empty state are means over any states that are degenerate with them. Those within 0.3 eV can differ, since a flatter band nearby can outweigh that state.", "The rest of the states lies in shells that aren't named, such as most elements' outer s, or in no orbital, as between the atoms. Most metals' empty p shells aren't projected on, so their neighbours' counts and shares take in part of that weight.", "The empty d shell of Ba is projected on for the shares, and not for the counts.", "The d shells of Ba and Np are wide enough to take in part of the neighbours' states, so their weight in the filled states can be too high.", "These states are calculated without spin–orbit coupling, which would split Ba 5p.", "The remaining notes are on the crystal's structure and ground state.", "The ground state's moments on neptunium are the spins alone, without the orbital moments that spin–orbit coupling brings. The real moments on neptunium, and their order, may be quite different, or they may vanish.", "The gap in r²SCAN+U may be too narrow, but a U on Mo or W can also open a gap in a crystal that is really a metal.", "r²SCAN+U can choose the wrong magnetic order, or give one to a crystal that really has none."], "caution": "The crystal's structure or ground state is in some doubt; see the notes after the results.", "structure": {"cell": {"a": 5.952, "c": 8.613}, "sites": [["Ba", "4d", 0, 0.5, 0.25], ["Np", "2a", 0, 0, 0], ["Mo", "2b", 0, 0, 0.5], ["O", "4e", 0, 0, 0.2538], ["O", "8h", 0.2186, 0.2823, 0]], "relaxed_in": "r²SCAN+U (U = 1 eV on Np and 2.7 eV on Mo)", "starting_structure": "a calculated one from the Alexandria database"}, "values": {"filled_shells": {"Ba 5p": {"electrons_per_atom": 5.9, "centre_eV": -12.48, "lower_mark_eV": -12.7, "upper_mark_eV": -11.6}, "Np 6d": {"electrons_per_atom": 1.6, "centre_eV": -4.45, "lower_mark_eV": -5.6, "upper_mark_eV": -2.7}, "Np 5f": {"electrons_per_atom": 3.6, "centre_eV": -2.16, "lower_mark_eV": -4.1, "upper_mark_eV": -0.5}, "Mo 4d": {"electrons_per_atom": 4.0, "centre_eV": -3.03, "lower_mark_eV": -5.5, "upper_mark_eV": -0.4}, "O 2p": {"electrons_per_atom": 4.9, "centre_eV": -3.62, "lower_mark_eV": -5.3, "upper_mark_eV": -2.1}}, "shares_within_0.3_eV_of_the_valence_band_top_percent": {"Mo 4d": 38, "O 2p": 32, "Np 5f": 25, "Ba 5d": 2, "Np 6d": 1, "the rest": 2}, "shares_within_0.3_eV_of_the_conduction_band_bottom_percent": {"Np 5f": 79, "O 2p": 13, "Mo 4d": 4, "Ba 5d": 1, "the rest": 3}, "shares_of_the_highest_filled_state_percent": {"Mo 4d": 55, "O 2p": 42, "Ba 5d": 1, "the rest": 2}, "shares_of_the_lowest_empty_state_percent": {"Np 5f": 72, "O 2p": 11, "Mo 4d": 11, "Ba 5d": 1, "the rest": 5}}, "ground_state": {"method": "r²SCAN+U", "program": "dft", "energy_above_hull_meV_per_atom": 28, "magnetic_order": "antiferromagnetic"}, "notes_on_the_results": {"notes": ["The highest energy at which Ba 5p holds most of the states is −12.26 eV, and the next band begins 6.20 eV above that.", "The remaining notes are on the crystal's structure and ground state.", "The crystal's relaxation began in space group C2/m with 10 atoms in the primitive cell, and ended within 0.03 Å of the higher symmetry of space group I4/m.", "The electrons with a U may settle in several states, and this is the lowest that a search found in this cell. An order of f orbitals can distort a crystal far more here than it really does."]}, "run_times": {"this_property": ["r²SCAN+U single point with density of states, 2 runs (20 atoms, 75 k-points, 700-point k-mesh for the density of states, spin-polarised): 4.4 to 4.9 min each on 16 vCPUs.", "Of these, the runs added for the analysis of the shells (methods run: r²SCAN+U) used 71 vCPU-minutes.", "Of these, the runs added for the analysis of the band edges (methods run: r²SCAN+U) used 79 vCPU-minutes.", "A calculation may also rest on runs that weren't added for it."]}}